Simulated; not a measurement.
{"material": "amorphous Ti₂Y₂O₇ on Ge", "family": "amorphous insulators on silicon, germanium and other cubic channels", "design": {"channel": "Ge", "host": "Ti", "guest": "Y", "share": 0.5, "nitrogen": 0}, "what": "one periodic stack of amorphous Ti₂Y₂O₇ and Ge(001), with two interfaces", "formula": "Ti22Y22Ge88O93", "method": "A stack is periodic, with two abrupt interfaces on Ge(001), and has no native oxide, interlayer, hydrogen or fixed charge. The insulator has just enough extra anions to take the electrons of the faces' cut bonds. The insulator was melted and quenched between the faces by the learned potential PET-MAD, with every mass set to 25 u, under restraints that keep the channel whole, its back bonds free of anions, the anions apart and the film unpolarised. Then r²SCAN relaxed it for up to about eight steps at one k-point, with the channel's inner planes held, and lined up the two sides by the potentials at their atoms. The insulator's edges are medians over 6 cells of the glass alone, which PET-MAD quenched and r²SCAN relaxed. They are from PBE0 with 1/ε∞ of exact exchange, in one snapshot of PET-MAD's zero-point and 300 K vibrations. The channel's edges are HSE06's at r²SCAN's lattice, with the valence edge raised as spin–orbit coupling raises r²SCAN's. The code is our DFT code, but for the channel's lattice and spin–orbit shift and the glass's ε∞, which are VASP's.", "check_against_measurements": {"summary": "This method failed its check, against internal photoemission from one group on 12 channels and photoemission from seven groups on silicon. Between channels, a change in the insulator's conduction edge over the channel's valence edge was 0.68 eV off (root mean square), where 0.5 was allowed and predicting no change gives 0.70. A change of insulator was 0.69 eV off for electrons, against 0.64, and 0.87 for holes, against 0.92. Without silica, both were about twice as far off as predicting no change. Against internal photoemission, the conduction edges of insulators other than silica lay 0.5 eV too low on silicon, on average, and 0.5 eV too high on germanium. Barriers for holes were 0.7 eV too high on average, and Al₂O₃'s and HfO₂'s on silicon 0.9 to 2.3 eV too high. Nine of the alloy channels weren't compared, SiGe among them. The channel's gap, which the barrier for electrons subtracts, is unchecked, as are the density, the permittivity and the bonds.", "properties": {}}, "caveats": ["The potential feels no long-range field, and it sets where the ions near the interface end up, and so the interface's dipole. Melting eight pairs again in r²SCAN moved their mean barriers by up to 0.7 eV, and the standard errors leave that out.", "A stack has a gap if r²SCAN gives it over 0.3 eV at its one k-point. The others are averaged in, and the mean is unsound if they are the majority.", "By our own rule, a cell is partly crystallised if its cations' strongest Bragg peak is over half a perfect crystal's. Glassy ones have 0.15 to 0.4 of it, and some lie between.", "The hybrid's gaps of these glasses can miss those of real films by about 2 eV either way. Silica's is 9.9 eV against a measured 8.9 (Afanas'ev and Stesmans, 2000)."], "this_stack": {"electron_barrier_ev": 1.829, "hole_barrier_ev": 2.774, "r2scan_gap_at_one_k_point_ev": 0.702}, "mean_of_all_stacks": {"electron_barrier_ev": 1.847, "hole_barrier_ev": 2.757, "percent_with_a_gap": 100.0}, "partly_crystallised": false, "strongest_bragg_peak_of_the_cations": 0.204, "mean_atom_of_the_channel_faces": {"bonds_to_insulator_anions": 2.062, "bonds_to_insulator_cations": 0.0, "bonds_along_the_face": 0.0, "share_with_under_four_bonds": 0.0}, "largest_force_left_ev_angstrom": 0.109, "quench_ps": 13.8, "structure_from_learned_potential": {"lattice_angstrom": [[11.361, 0.0, 0.0], [0.0, 11.361, 0.0], [0.0, 0.0, 31.229]], "sites_fractional": [["Ge", 0.029, 0.0152, 0.4635], ["Ge", 0.2377, 0.2304, 0.4673], ["Ge", 0.0211, 0.5274, 0.4544], ["Ge", 0.2404, 0.7269, 0.4727], ["Ge", 0.5154, 0.018, 0.457], ["Ge", 0.7226, 0.226, 0.4588], ["Ge", 0.5203, 0.5152, 0.4541], ["Ge", 0.7432, 0.7313, 0.4508], ["Ge", 0.1266, 0.3675, 0.4162], ["Ge", 0.3744, 0.1311, 0.4138], ["Ge", 0.1382, 0.8728, 0.4166], ["Ge", 0.3654, 0.6251, 0.4135], ["Ge", 0.6282, 0.3711, 0.41], ["Ge", 0.8791, 0.1229, 0.4165], ["Ge", 0.6234, 0.876, 0.411], ["Ge", 0.8892, 0.6329, 0.4052], ["Ge", 0.9984, 0.2496, 0.3677], ["Ge", 0.2536, 0.0008, 0.3673], ["Ge", 0.0111, 0.7626, 0.364], ["Ge", 0.2485, 0.4945, 0.3668], ["Ge", 0.4985, 0.2517, 0.3652], ["Ge", 0.7538, 0.0005, 0.3668], ["Ge", 0.4954, 0.7484, 0.3662], ["Ge", 0.7547, 0.4999, 0.3647], ["Ge", 0.125, 0.125, 0.3183], ["Ge", 0.375, 0.375, 0.3183], ["Ge", 0.125, 0.625, 0.3183], ["Ge", 0.375, 0.875, 0.3183], ["Ge", 0.625, 0.125, 0.3183], ["Ge", 0.875, 0.375, 0.3183], ["Ge", 0.625, 0.625, 0.3183], ["Ge", 0.875, 0.875, 0.3183], ["Ge", 0.0, 0.0, 0.2728], ["Ge", 0.25, 0.25, 0.2728], ["Ge", 0.0, 0.5, 0.2728], ["Ge", 0.25, 0.75, 0.2728], ["Ge", 0.5, 0.0, 0.2728], ["Ge", 0.75, 0.25, 0.2728], ["Ge", 0.5, 0.5, 0.2728], ["Ge", 0.75, 0.75, 0.2728], ["Ge", 0.125, 0.375, 0.2274], ["Ge", 0.375, 0.125, 0.2274], ["Ge", 0.125, 0.875, 0.2274], ["Ge", 0.375, 0.625, 0.2274], ["Ge", 0.625, 0.375, 0.2274], ["Ge", 0.875, 0.125, 0.2274], ["Ge", 0.625, 0.875, 0.2274], ["Ge", 0.875, 0.625, 0.2274], ["Ge", 0.0, 0.25, 0.1819], ["Ge", 0.25, 0.0, 0.1819], ["Ge", 0.0, 0.75, 0.1819], ["Ge", 0.25, 0.5, 0.1819], ["Ge", 0.5, 0.25, 0.1819], ["Ge", 0.75, 0.0, 0.1819], ["Ge", 0.5, 0.75, 0.1819], ["Ge", 0.75, 0.5, 0.1819], ["Ge", 0.125, 0.125, 0.1364], ["Ge", 0.375, 0.375, 0.1364], ["Ge", 0.125, 0.625, 0.1364], ["Ge", 0.375, 0.875, 0.1364], ["Ge", 0.625, 0.125, 0.1364], ["Ge", 0.875, 0.375, 0.1364], ["Ge", 0.625, 0.625, 0.1364], ["Ge", 0.875, 0.875, 0.1364], ["Ge", 0.0009, 0.0019, 0.0884], ["Ge", 0.2497, 0.2509, 0.09], ["Ge", 0.0012, 0.5032, 0.0918], ["Ge", 0.2537, 0.7496, 0.0896], ["Ge", 0.4928, 0.0032, 0.0937], ["Ge", 0.7479, 0.254, 0.09], ["Ge", 0.5012, 0.502, 0.086], ["Ge", 0.7485, 0.7503, 0.0905], ["Ge", 0.1359, 0.3892, 0.0466], ["Ge", 0.3767, 0.1257, 0.0461], ["Ge", 0.1323, 0.8765, 0.0438], ["Ge", 0.3795, 0.6353, 0.0396], ["Ge", 0.6301, 0.377, 0.0392], ["Ge", 0.8761, 0.1339, 0.0442], ["Ge", 0.6142, 0.8779, 0.0504], ["Ge", 0.8772, 0.6273, 0.0464], ["Ge", 0.9892, 0.2871, 0.0046], ["Ge", 0.2703, 0.989, 0.9972], ["Ge", 0.0232, 0.7307, 0.0022], ["Ge", 0.2397, 0.5238, 0.9944], ["Ge", 0.517, 0.2246, 0.9984], ["Ge", 0.7212, 0.0186, 0.0091], ["Ge", 0.4882, 0.7848, 0.9949], ["Ge", 0.7795, 0.4929, 0.9962], ["Y", 0.9009, 0.8126, 0.5544], ["O", 0.2229, 0.0574, 0.9479], ["Ti", 0.4094, 0.438, 0.7183], ["O", 0.6882, 0.6064, 0.6658], ["Y", 0.4121, 0.9628, 0.7177], ["O", 0.3673, 0.5852, 0.6649], ["O", 0.4423, 0.9611, 0.503], ["O", 0.1349, 0.6037, 0.4862], ["O", 0.1943, 0.6874, 0.6155], ["Y", 0.5158, 0.5501, 0.8206], ["O", 0.2585, 0.4024, 0.7053], ["O", 0.6294, 0.6729, 0.769], ["O", 0.3543, 0.6098, 0.8602], ["O", 0.8553, 0.037, 0.7452], ["O", 0.146, 0.1088, 0.489], ["O", 0.9169, 0.6468, 0.6621], ["O", 0.3458, 0.8545, 0.5867], ["O", 0.7816, 0.7527, 0.5045], ["O", 0.2016, 0.7717, 0.9096], ["O", 0.32, 0.8413, 0.7667], ["O", 0.1814, 0.7891, 0.5249], ["Ti", 0.0664, 0.1038, 0.9291], ["Y", 0.6673, 0.8434, 0.6294], ["Ti", 0.6276, 0.8095, 0.7977], ["O", 0.4238, 0.3086, 0.7491], ["Ti", 0.5273, 0.5737, 0.649], ["O", 0.1327, 0.0427, 0.7412], ["Y", 0.4604, 0.2398, 0.812], ["O", 0.0131, 0.6165, 0.887], ["O", 0.9307, 0.4605, 0.837], ["O", 0.8952, 0.3942, 0.9764], ["O", 0.5617, 0.1469, 0.8666], ["O", 0.3599, 0.1221, 0.6783], ["O", 0.5362, 0.7409, 0.9434], ["O", 0.1615, 0.3898, 0.8721], ["O", 0.2898, 0.1718, 0.8517], ["O", 0.1398, 0.2915, 0.7866], ["O", 0.7825, 0.3173, 0.8804], ["O", 0.2826, 0.8531, 0.6744], ["O", 0.5234, 0.23, 0.6122], ["O", 0.8095, 0.9511, 0.5976], ["O", 0.0403, 0.8812, 0.5986], ["O", 0.9605, 0.0514, 0.966], ["O", 0.6208, 0.1185, 0.4784], ["O", 0.8402, 0.8216, 0.8892], ["Y", 0.6559, 0.6157, 0.5415], ["Ti", 0.34, 0.757, 0.6363], ["O", 0.8101, 0.3621, 0.7775], ["O", 0.3849, 0.8963, 0.9727], ["Ti", 0.2974, 0.4692, 0.8832], ["O", 0.0722, 0.2564, 0.9587], ["O", 0.8537, 0.1671, 0.648], ["Ti", 0.138, 0.2199, 0.8385], ["O", 0.2791, 0.11, 0.5848], ["Y", 0.0661, 0.7877, 0.6601], ["Y", 0.1426, 0.269, 0.5725], ["Y", 0.3889, 0.777, 0.894], ["O", 0.8977, 0.507, 0.4884], ["Ti", 0.7007, 0.9827, 0.7194], ["O", 0.8092, 0.401, 0.6547], ["O", 0.7674, 0.7008, 0.595], ["Y", 0.9842, 0.4031, 0.9017], ["O", 0.9371, 0.2395, 0.7315], ["Ti", 0.0065, 0.0842, 0.7127], ["O", 0.0242, 0.9596, 0.8961], ["O", 0.5599, 0.7554, 0.8497], ["O", 0.2861, 0.2941, 0.5156], ["O", 0.679, 0.1772, 0.7244], ["Ti", 0.9991, 0.6268, 0.8232], ["Ti", 0.9298, 0.0398, 0.62], ["Y", 0.2537, 0.9785, 0.8091], ["Y", 0.9136, 0.963, 0.8318], ["O", 0.5262, 0.5379, 0.5937], ["O", 0.5125, 0.4757, 0.5087], ["Ti", 0.801, 0.2024, 0.7601], ["O", 0.5036, 0.7497, 0.6483], ["O", 0.9987, 0.6391, 0.5673], ["Y", 0.2511, 0.6675, 0.7548], ["Ti", 0.7585, 0.418, 0.8329], ["O", 0.6238, 0.1153, 0.981], ["Ti", 0.8155, 0.565, 0.6286], ["O", 0.0838, 0.0727, 0.8225], ["O", 0.4351, 0.2387, 0.9525], ["O", 0.4086, 0.3891, 0.8557], ["O", 0.5724, 0.7907, 0.5599], ["O", 0.033, 0.1105, 0.5846], ["O", 0.9084, 0.6124, 0.7739], ["Ti", 0.4349, 0.8308, 0.5378], ["Y", 0.9989, 0.4178, 0.7655], ["O", 0.6096, 0.3717, 0.8147], ["Y", 0.6674, 0.262, 0.658], ["O", 0.7471, 0.5692, 0.9502], ["O", 0.7757, 0.8459, 0.8026], ["Ti", 0.8692, 0.3968, 0.5296], ["O", 0.2997, 0.327, 0.6167], ["O", 0.7596, 0.9098, 0.9707], ["O", 0.603, 0.9994, 0.6741], ["O", 0.0863, 0.1948, 0.6781], ["O", 0.295, 0.4896, 0.9433], ["O", 0.0042, 0.3275, 0.531], ["Y", 0.1739, 0.5022, 0.6536], ["Ti", 0.8755, 0.9315, 0.9308], ["Y", 0.3959, 0.1033, 0.905], ["O", 0.6354, 0.6213, 0.4669], ["O", 0.0211, 0.4355, 0.6977], ["O", 0.4081, 0.5529, 0.7601], ["O", 0.5838, 0.9335, 0.7577], ["O", 0.9891, 0.9466, 0.5113], ["O", 0.1126, 0.6121, 0.9834], ["Ti", 0.1473, 0.642, 0.5565], ["O", 0.3651, 0.0901, 0.7703], ["Ti", 0.3733, 0.1836, 0.6238], ["O", 0.7578, 0.8437, 0.6975], ["Y", 0.162, 0.9719, 0.5575], ["O", 0.9773, 0.7957, 0.9539], ["Ti", 0.962, 0.3186, 0.6644], ["Y", 0.2447, 0.2122, 0.7268], ["Y", 0.7002, 0.695, 0.9024], ["O", 0.3801, 0.7094, 0.5043], ["O", 0.7898, 0.4837, 0.5724], ["O", 0.3647, 0.9444, 0.8669], ["O", 0.5387, 0.4267, 0.6796], ["Y", 0.7877, 0.6692, 0.7245], ["O", 0.144, 0.6544, 0.701], ["O", 0.8001, 0.0497, 0.8953], ["O", 0.0235, 0.21, 0.8837], ["Y", 0.3947, 0.4153, 0.559], ["O", 0.9823, 0.9655, 0.6725], ["O", 0.0355, 0.7915, 0.8334], ["O", 0.225, 0.5027, 0.5665], ["Ti", 0.055, 0.7734, 0.8964], ["O", 0.7607, 0.2946, 0.5069], ["O", 0.0437, 0.3754, 0.6199], ["O", 0.7852, 0.1355, 0.8167], ["O", 0.6995, 0.5577, 0.8527], ["Ti", 0.7222, 0.1663, 0.8691], ["O", 0.128, 0.5722, 0.7983]]}, "structure_after_r2scan": {"lattice_angstrom": [[11.361, 0.0, 0.0], [0.0, 11.361, 0.0], [0.0, 0.0, 31.229]], "sites_fractional": [["Ge", 0.0269, 0.0096, 0.46], ["Ge", 0.2347, 0.2254, 0.4637], ["Ge", 0.0191, 0.5241, 0.4505], ["Ge", 0.2399, 0.7234, 0.4677], ["Ge", 0.5146, 0.0159, 0.4543], ["Ge", 0.7233, 0.2227, 0.4555], ["Ge", 0.519, 0.5103, 0.4506], ["Ge", 0.7408, 0.7266, 0.4479], ["Ge", 0.1237, 0.3633, 0.4146], ["Ge", 0.374, 0.1286, 0.412], ["Ge", 0.1384, 0.871, 0.415], ["Ge", 0.3651, 0.62, 0.4116], ["Ge", 0.6285, 0.368, 0.4083], ["Ge", 0.8783, 0.1193, 0.4149], ["Ge", 0.6223, 0.8729, 0.4098], ["Ge", 0.8882, 0.6322, 0.403], ["Ge", 0.9968, 0.2469, 0.366], ["Ge", 0.2522, 0.9996, 0.3656], ["Ge", 0.0109, 0.7623, 0.3625], ["Ge", 0.2464, 0.4918, 0.3654], ["Ge", 0.4977, 0.25, 0.3637], ["Ge", 0.752, 0.9982, 0.3656], ["Ge", 0.4941, 0.746, 0.3651], ["Ge", 0.7536, 0.499, 0.3635], ["Ge", 0.125, 0.125, 0.3183], ["Ge", 0.375, 0.375, 0.3183], ["Ge", 0.125, 0.625, 0.3183], ["Ge", 0.375, 0.875, 0.3183], ["Ge", 0.625, 0.125, 0.3183], ["Ge", 0.875, 0.375, 0.3183], ["Ge", 0.625, 0.625, 0.3183], ["Ge", 0.875, 0.875, 0.3183], ["Ge", 0.0, 0.0, 0.2728], ["Ge", 0.25, 0.25, 0.2728], ["Ge", 0.0, 0.5, 0.2728], ["Ge", 0.25, 0.75, 0.2728], ["Ge", 0.5, 0.0, 0.2728], ["Ge", 0.75, 0.25, 0.2728], ["Ge", 0.5, 0.5, 0.2728], ["Ge", 0.75, 0.75, 0.2728], ["Ge", 0.125, 0.375, 0.2274], ["Ge", 0.375, 0.125, 0.2274], ["Ge", 0.125, 0.875, 0.2274], ["Ge", 0.375, 0.625, 0.2274], ["Ge", 0.625, 0.375, 0.2274], ["Ge", 0.875, 0.125, 0.2274], ["Ge", 0.625, 0.875, 0.2274], ["Ge", 0.875, 0.625, 0.2274], ["Ge", 0.0, 0.25, 0.1819], ["Ge", 0.25, 0.0, 0.1819], ["Ge", 0.0, 0.75, 0.1819], ["Ge", 0.25, 0.5, 0.1819], ["Ge", 0.5, 0.25, 0.1819], ["Ge", 0.75, 0.0, 0.1819], ["Ge", 0.5, 0.75, 0.1819], ["Ge", 0.75, 0.5, 0.1819], ["Ge", 0.125, 0.125, 0.1364], ["Ge", 0.375, 0.375, 0.1364], ["Ge", 0.125, 0.625, 0.1364], ["Ge", 0.375, 0.875, 0.1364], ["Ge", 0.625, 0.125, 0.1364], ["Ge", 0.875, 0.375, 0.1364], ["Ge", 0.625, 0.625, 0.1364], ["Ge", 0.875, 0.875, 0.1364], ["Ge", 0.9992, 0.0029, 0.0886], ["Ge", 0.2485, 0.2515, 0.0899], ["Ge", 0.0011, 0.5029, 0.0911], ["Ge", 0.2523, 0.7505, 0.0894], ["Ge", 0.4917, 0.0022, 0.093], ["Ge", 0.7466, 0.2538, 0.0896], ["Ge", 0.5005, 0.5018, 0.0861], ["Ge", 0.7474, 0.7499, 0.0905], ["Ge", 0.1322, 0.3858, 0.0446], ["Ge", 0.3734, 0.1247, 0.0451], ["Ge", 0.1271, 0.8754, 0.0431], ["Ge", 0.3763, 0.6337, 0.0387], ["Ge", 0.6254, 0.3743, 0.0382], ["Ge", 0.8729, 0.1317, 0.0432], ["Ge", 0.6117, 0.8751, 0.049], ["Ge", 0.8736, 0.6253, 0.0454], ["Ge", 0.9831, 0.2851, 0.0029], ["Ge", 0.2657, 0.9868, 0.997], ["Ge", 0.0204, 0.7271, 0.0019], ["Ge", 0.2353, 0.5232, 0.9932], ["Ge", 0.5133, 0.2201, 0.9965], ["Ge", 0.7177, 0.0167, 0.0081], ["Ge", 0.4827, 0.7842, 0.9932], ["Ge", 0.7738, 0.4908, 0.9957], ["Y", 0.8978, 0.8051, 0.5512], ["O", 0.2137, 0.0517, 0.9472], ["Ti", 0.4046, 0.4265, 0.7169], ["O", 0.6841, 0.5966, 0.6625], ["Y", 0.3993, 0.9538, 0.7157], ["O", 0.3597, 0.5769, 0.6572], ["O", 0.4407, 0.9603, 0.5003], ["O", 0.1344, 0.6001, 0.4804], ["O", 0.1864, 0.6804, 0.6124], ["Y", 0.506, 0.5401, 0.8188], ["O", 0.2559, 0.3925, 0.7012], ["O", 0.6224, 0.6628, 0.7659], ["O", 0.3405, 0.6006, 0.8555], ["O", 0.8452, 0.0267, 0.741], ["O", 0.1438, 0.1032, 0.4844], ["O", 0.9162, 0.6384, 0.6574], ["O", 0.342, 0.8433, 0.5827], ["O", 0.7778, 0.7469, 0.5017], ["O", 0.1902, 0.7619, 0.9049], ["O", 0.3073, 0.8323, 0.7645], ["O", 0.1839, 0.7836, 0.5201], ["Ti", 0.0575, 0.0946, 0.9274], ["Y", 0.6618, 0.8369, 0.6252], ["Ti", 0.6171, 0.7982, 0.7952], ["O", 0.4149, 0.2982, 0.7481], ["Ti", 0.5212, 0.5639, 0.6455], ["O", 0.125, 0.0347, 0.7373], ["Y", 0.4488, 0.2301, 0.8115], ["O", 0.0, 0.603, 0.8858], ["O", 0.9194, 0.4477, 0.8353], ["O", 0.8886, 0.3921, 0.975], ["O", 0.5512, 0.1337, 0.8641], ["O", 0.3498, 0.1147, 0.6761], ["O", 0.5268, 0.738, 0.9412], ["O", 0.1528, 0.381, 0.8704], ["O", 0.28, 0.1595, 0.8503], ["O", 0.1291, 0.2803, 0.7843], ["O", 0.7704, 0.3025, 0.8781], ["O", 0.2787, 0.8447, 0.6703], ["O", 0.5183, 0.2175, 0.6101], ["O", 0.8061, 0.9434, 0.5938], ["O", 0.037, 0.875, 0.5953], ["O", 0.9515, 0.0427, 0.964], ["O", 0.6198, 0.1173, 0.4748], ["O", 0.8356, 0.8093, 0.8882], ["Y", 0.653, 0.6088, 0.5382], ["Ti", 0.3361, 0.7468, 0.6326], ["O", 0.7992, 0.3475, 0.7762], ["O", 0.3789, 0.8956, 0.9713], ["Ti", 0.287, 0.4618, 0.8816], ["O", 0.057, 0.2505, 0.9551], ["O", 0.8494, 0.1587, 0.6441], ["Ti", 0.1279, 0.2072, 0.8363], ["O", 0.2759, 0.1016, 0.5816], ["Y", 0.0643, 0.7823, 0.6576], ["Y", 0.1389, 0.2624, 0.5691], ["Y", 0.3784, 0.7644, 0.8919], ["O", 0.8942, 0.5025, 0.4837], ["Ti", 0.691, 0.9706, 0.7158], ["O", 0.8046, 0.392, 0.6509], ["O", 0.7642, 0.6942, 0.5918], ["Y", 0.9754, 0.3909, 0.9003], ["O", 0.9254, 0.2305, 0.7283], ["Ti", 0.9978, 0.0766, 0.7094], ["O", 0.0167, 0.9516, 0.8941], ["O", 0.5484, 0.7409, 0.8467], ["O", 0.2831, 0.287, 0.5123], ["O", 0.6701, 0.1666, 0.7206], ["Ti", 0.984, 0.6125, 0.8216], ["Ti", 0.926, 0.032, 0.6162], ["Y", 0.2473, 0.969, 0.8084], ["Y", 0.9031, 0.9527, 0.8318], ["O", 0.5277, 0.5262, 0.5905], ["O", 0.5086, 0.4723, 0.5053], ["Ti", 0.7906, 0.1887, 0.7572], ["O", 0.5002, 0.7387, 0.6442], ["O", 0.998, 0.6338, 0.5603], ["Y", 0.2404, 0.6562, 0.7558], ["Ti", 0.7469, 0.4049, 0.8315], ["O", 0.6218, 0.1125, 0.9796], ["Ti", 0.8111, 0.5578, 0.6254], ["O", 0.0761, 0.06, 0.8197], ["O", 0.434, 0.229, 0.9495], ["O", 0.3992, 0.381, 0.8547], ["O", 0.5696, 0.7839, 0.5562], ["O", 0.029, 0.1038, 0.5804], ["O", 0.8948, 0.5989, 0.7717], ["Ti", 0.4328, 0.8269, 0.5338], ["Y", 0.9864, 0.4055, 0.7637], ["O", 0.5978, 0.3626, 0.8124], ["Y", 0.6631, 0.2521, 0.6549], ["O", 0.7363, 0.5639, 0.9493], ["O", 0.7639, 0.8374, 0.8014], ["Ti", 0.871, 0.3943, 0.5259], ["O", 0.295, 0.3188, 0.6124], ["O", 0.7505, 0.9082, 0.9685], ["O", 0.5967, 0.9888, 0.6698], ["O", 0.0784, 0.1877, 0.6753], ["O", 0.2893, 0.4896, 0.9414], ["O", 0.0078, 0.3271, 0.526], ["Y", 0.1667, 0.4971, 0.6522], ["Ti", 0.8696, 0.9209, 0.9304], ["Y", 0.3869, 0.091, 0.9044], ["O", 0.6345, 0.6152, 0.463], ["O", 0.0156, 0.4263, 0.6957], ["O", 0.4001, 0.5451, 0.7573], ["O", 0.5733, 0.9189, 0.7534], ["O", 0.9887, 0.9389, 0.5077], ["O", 0.1096, 0.6116, 0.9812], ["Ti", 0.1481, 0.6384, 0.5525], ["O", 0.3551, 0.0808, 0.7683], ["Ti", 0.3668, 0.1756, 0.6214], ["O", 0.7511, 0.8333, 0.6937], ["Y", 0.1585, 0.9646, 0.5539], ["O", 0.9704, 0.7884, 0.953], ["Ti", 0.9566, 0.3118, 0.6612], ["Y", 0.2361, 0.204, 0.725], ["Y", 0.6905, 0.686, 0.9005], ["O", 0.3838, 0.7101, 0.4979], ["O", 0.7899, 0.4796, 0.5686], ["O", 0.3587, 0.9329, 0.8653], ["O", 0.5313, 0.4183, 0.6773], ["Y", 0.7784, 0.6598, 0.7216], ["O", 0.142, 0.6481, 0.6996], ["O", 0.7931, 0.0362, 0.8918], ["O", 0.0134, 0.1986, 0.8804], ["Y", 0.3925, 0.4067, 0.5556], ["O", 0.9769, 0.9582, 0.6688], ["O", 0.0204, 0.7774, 0.8317], ["O", 0.2267, 0.4998, 0.5606], ["Ti", 0.0414, 0.7597, 0.8943], ["O", 0.763, 0.2918, 0.5035], ["O", 0.0403, 0.3694, 0.6171], ["O", 0.772, 0.1207, 0.8138], ["O", 0.6903, 0.5462, 0.8512], ["Ti", 0.7117, 0.1519, 0.8667], ["O", 0.1124, 0.5578, 0.7962]]}, "definitions": "The barrier for holes is the channel's valence edge less the insulator's, and that for electrons is the insulator's conduction edge less the channel's. By our own rule, the glass's valence edge passes over one filled level for every 20 anions, which in oxides usually puts it 0.2 to 0.7 eV under the highest, and with nitrogen can put it further. Its conduction edge passes over up to as many empty levels that are spread over fewer than ten atoms.", "run_times": ["r²SCAN and HSE06 on the channel's crystal in our DFT code (8 atoms): 44 s on 16 vCPUs (Intel Xeon).", "melt, quench and vibrations of the glass with PET-MAD, 6 runs (99 atoms): 2,020 to 2,360 s each on 4 vCPUs (AMD EPYC).", "r²SCAN relaxation of the glass in our DFT code, 6 runs (99 atoms): 101 to 805 s each on 16 vCPUs (AMD EPYC, Intel Xeon).", "levels of the glass in our DFT code, once with HSE06 and twice with dielectric-dependent PBE0, 6 runs (99 atoms): 215 to 1,195 s each on 16 vCPUs (AMD EPYC, Intel Xeon).", "melt and quench of the insulator on the channel with PET-MAD, 10 runs (225 atoms): 624 to 1,137 s each on 16 vCPUs (AMD EPYC, Intel Xeon).", "r²SCAN relaxation of the stack in our DFT code, 10 runs (225 atoms): 252 to 705 s each on 16 vCPUs (AMD EPYC, Intel Xeon)."]}